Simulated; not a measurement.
{"material": "amorphous Be₀.₈La₀.₂O₀.₆₇N₀.₂₉ on 4H-SiC", "family": "amorphous insulators on GaN and silicon carbide", "design": {"channel": "4H-SiC", "host": "Be", "guest": "La", "share": 0.2, "nitrogen": 0.3}, "what": "one periodic stack of amorphous Be₀.₈La₀.₂O₀.₆₇N₀.₂₉ and 4H-SiC(0001), with two interfaces", "formula": "Be52La13C120H24N21O52Si120", "method": "Quenched from the melt with the learned potential PET-MAD, and partly relaxed in r²SCAN with the channel's inner planes held. The barriers use this stack's line-up, HSE06 edges for the channel, and dielectric-dependent PBE0 edges for the vibrating glass. The channel is two mirrored halves, whose backs are capped with hydrogen and face each other across a gap.", "check_against_measurements": {"summary": "Barriers for holes were compared with 18 photoemission values from three groups, mostly of simple oxides on GaN. A change of insulator within one group's values was 0.63 eV off, against 1.03 eV for predicting no change, but among the metal oxides alone it was hardly better than predicting no change. Barriers for electrons failed the same check (1.6 eV off, no better than no change), and oxynitrides, the interface's own dipole and the other properties are unchecked.", "properties": {"barrier for holes": {"bar": "missed, with an error in a change of 0.63 eV, where 0.5 was allowed and predicting no change gives 1.03", "least_change_taken_as_resolved": "0.65 eV"}}, "failed": {"barrier for electrons": "an error in a change of 1.63 eV, against a bar of 0.50 and 1.60 for predicting no change"}}, "known_limit": "Against 12 measured cases on GaN and SiC, ten of this method's conduction edges were within about 0.8 eV, as often high as low. MgO's was about 3 eV too low, and that of an oxide of Al and Ti 1.5 eV too high. So a change in the barrier for electrons between insulators was no better than predicting none.", "caveats": ["By our own rule, a cell is partly crystallised if its cations' strongest Bragg peak is over half a perfect crystal's. Glassy ones have 0.15 to 0.4 of it, and some lie between.", "The hybrid's gaps of these glasses can miss those of real films by about 2 eV either way. Silica's is 9.9 eV against a measured 8.9 (Afanas'ev and Stesmans, 2000), and MgO's barriers on GaN are 2.3 eV for holes and 0.1 for electrons, against a measured 1.2 and 2.8 (Supardan and colleagues, 2019)."], "quench_ps": 14.4, "partly_crystallised": false, "strongest_bragg_peak_of_the_cations": 0.16, "barriers_ev": {"electrons": 0.745, "holes": 1.259}, "r2scan_gap_at_one_k_point_ev": 2.107, "largest_force_left_ev_angstrom": 0.155, "structure_from_learned_potential": {"lattice_angstrom": [[9.228, 5.328, 0.0], [-9.228, 5.328, 0.0], [0.0, 0.0, 44.178]], "sites_fractional": [["Si", 0.9914, 0.4983, 0.6207], ["Si", 0.1695, 0.8333, 0.621], ["Si", 0.9966, 0.0059, 0.6183], ["Si", 0.164, 0.3433, 0.6225], ["Si", 0.3356, 0.6699, 0.6214], ["Si", 0.3332, 0.1729, 0.6205], ["Si", 0.5044, 0.5084, 0.6208], ["Si", 0.6658, 0.8376, 0.6178], ["Si", 0.5037, 0.0025, 0.6199], ["Si", 0.6638, 0.3321, 0.6196], ["Si", 0.8334, 0.6779, 0.6201], ["Si", 0.8298, 0.1678, 0.6178], ["C", 0.1643, 0.6648, 0.6071], ["C", 0.3342, 0.003, 0.6075], ["C", 0.1655, 0.1731, 0.6073], ["C", 0.3346, 0.5034, 0.6068], ["C", 0.4984, 0.8352, 0.6052], ["C", 0.4997, 0.3381, 0.6061], ["C", 0.6679, 0.6724, 0.6049], ["C", 0.8314, 0.0026, 0.604], ["C", 0.6652, 0.1683, 0.6043], ["C", 0.83, 0.506, 0.6068], ["C", 0.0045, 0.8395, 0.6069], ["C", 0.9967, 0.3357, 0.6058], ["Si", 0.1662, 0.6658, 0.5638], ["Si", 0.3336, 0.0005, 0.5638], ["Si", 0.1668, 0.1685, 0.5638], ["Si", 0.3334, 0.5004, 0.5639], ["Si", 0.4994, 0.8333, 0.5629], ["Si", 0.4998, 0.3342, 0.5635], ["Si", 0.6666, 0.6671, 0.5628], ["Si", 0.8328, 0.0004, 0.5621], ["Si", 0.6662, 0.1667, 0.5625], ["Si", 0.8327, 0.5012, 0.5636], ["Si", 0.0011, 0.8341, 0.5634], ["Si", 0.9999, 0.3341, 0.5633], ["C", 0.1667, 0.5, 0.5492], ["C", 0.3333, 0.8333, 0.5492], ["C", 0.1667, 1.0, 0.5492], ["C", 0.3333, 0.3333, 0.5492], ["C", 0.5, 0.6667, 0.5492], ["C", 0.5, 0.1667, 0.5492], ["C", 0.6667, 0.5, 0.5492], ["C", 0.8333, 0.8333, 0.5492], ["C", 0.6667, 1.0, 0.5492], ["C", 0.8333, 0.3333, 0.5492], ["C", 0.0, 0.6667, 0.5492], ["C", 0.0, 0.1667, 0.5492], ["Si", 0.1667, 0.5, 0.5063], ["Si", 0.3333, 0.8333, 0.5063], ["Si", 0.1667, 1.0, 0.5063], ["Si", 0.3333, 0.3333, 0.5063], ["Si", 0.5, 0.6667, 0.5063], ["Si", 0.5, 0.1667, 0.5063], ["Si", 0.6667, 0.5, 0.5063], ["Si", 0.8333, 0.8333, 0.5063], ["Si", 0.6667, 1.0, 0.5063], ["Si", 0.8333, 0.3333, 0.5063], ["Si", 0.0, 0.6667, 0.5063], ["Si", 0.0, 0.1667, 0.5063], ["C", 0.1667, 0.6667, 0.4921], ["C", 0.3333, 0.0, 0.4921], ["C", 0.1667, 0.1667, 0.4921], ["C", 0.3333, 0.5, 0.4921], ["C", 0.5, 0.8333, 0.4921], ["C", 0.5, 0.3333, 0.4921], ["C", 0.6667, 0.6667, 0.4921], ["C", 0.8333, 0.0, 0.4921], ["C", 0.6667, 0.1667, 0.4921], ["C", 0.8333, 0.5, 0.4921], ["C", 0.0, 0.8333, 0.4921], ["C", 0.0, 0.3333, 0.4921], ["Si", 0.1667, 0.6667, 0.4493], ["Si", 0.3333, 0.0, 0.4493], ["Si", 0.1667, 0.1667, 0.4493], ["Si", 0.3333, 0.5, 0.4493], ["Si", 0.5, 0.8333, 0.4493], ["Si", 0.5, 0.3333, 0.4493], ["Si", 0.6667, 0.6667, 0.4493], ["Si", 0.8333, 0.0, 0.4493], ["Si", 0.6667, 0.1667, 0.4493], ["Si", 0.8333, 0.5, 0.4493], ["Si", 0.0, 0.8333, 0.4493], ["Si", 0.0, 0.3333, 0.4493], ["C", 1.0, 0.5, 0.4352], ["C", 0.1667, 0.8333, 0.4352], ["C", 0.0, 0.0, 0.4352], ["C", 0.1667, 0.3333, 0.4352], ["C", 0.3333, 0.6667, 0.4352], ["C", 0.3333, 0.1667, 0.4352], ["C", 0.5, 0.5, 0.4352], ["C", 0.6667, 0.8333, 0.4352], ["C", 0.5, 1.0, 0.4352], ["C", 0.6667, 0.3333, 0.4352], ["C", 0.8333, 0.6667, 0.4352], ["C", 0.8333, 0.1667, 0.4352], ["Si", 1.0, 0.5, 0.3923], ["Si", 0.1667, 0.8333, 0.3923], ["Si", 0.0, 0.0, 0.3923], ["Si", 0.1667, 0.3333, 0.3923], ["Si", 0.3333, 0.6667, 0.3923], ["Si", 0.3333, 0.1667, 0.3923], ["Si", 0.5, 0.5, 0.3923], ["Si", 0.6667, 0.8333, 0.3923], ["Si", 0.5, 1.0, 0.3923], ["Si", 0.6667, 0.3333, 0.3923], ["Si", 0.8333, 0.6667, 0.3923], ["Si", 0.8333, 0.1667, 0.3923], ["C", 0.1667, 0.6667, 0.3781], ["C", 0.3333, 0.0, 0.3781], ["C", 0.1667, 0.1667, 0.3781], ["C", 0.3333, 0.5, 0.3781], ["C", 0.5, 0.8333, 0.3781], ["C", 0.5, 0.3333, 0.3781], ["C", 0.6667, 0.6667, 0.3781], ["C", 0.8333, 0.0, 0.3781], ["C", 0.6667, 0.1667, 0.3781], ["C", 0.8333, 0.5, 0.3781], ["C", 0.0, 0.8333, 0.3781], ["C", 0.0, 0.3333, 0.3781], ["H", 0.1667, 0.6667, 0.3538], ["H", 0.3333, 0.0, 0.3538], ["H", 0.1667, 0.1667, 0.3538], ["H", 0.3333, 0.5, 0.3538], ["H", 0.5, 0.8333, 0.3538], ["H", 0.5, 0.3333, 0.3538], ["H", 0.6667, 0.6667, 0.3538], ["H", 0.8333, 0.0, 0.3538], ["H", 0.6667, 0.1667, 0.3538], ["H", 0.8333, 0.5, 0.3538], ["H", 0.0, 0.8333, 0.3538], ["H", 0.0, 0.3333, 0.3538], ["Si", 0.0053, 0.5072, 0.9996], ["Si", 0.1662, 0.8329, 0.0004], ["Si", 0.0013, 0.0001, 0.9973], ["Si", 0.1693, 0.3363, 0.9991], ["Si", 0.3352, 0.6661, 0.0009], ["Si", 0.3383, 0.1713, 0.0007], ["Si", 0.5069, 0.5016, 0.0015], ["Si", 0.6647, 0.8325, 0.999], ["Si", 0.4979, 0.9989, 0.0006], ["Si", 0.6715, 0.339, 0.9988], ["Si", 0.8372, 0.6675, 0.9999], ["Si", 0.8328, 0.1708, 0.9962], ["C", 0.1702, 0.6683, 0.0152], ["C", 0.3334, 0.002, 0.0142], ["C", 0.1676, 0.168, 0.0128], ["C", 0.3367, 0.5001, 0.0139], ["C", 0.5012, 0.8342, 0.0145], ["C", 0.5042, 0.3347, 0.015], ["C", 0.6701, 0.6699, 0.0143], ["C", 0.8336, 0.0022, 0.0113], ["C", 0.666, 0.1673, 0.0128], ["C", 0.8368, 0.5014, 0.015], ["C", 0.0016, 0.8363, 0.014], ["C", 0.0017, 0.3352, 0.0128], ["Si", 0.1667, 0.6665, 0.0573], ["Si", 0.3333, 0.0004, 0.0571], ["Si", 0.1662, 0.1665, 0.0564], ["Si", 0.3335, 0.4998, 0.057], ["Si", 0.5003, 0.8336, 0.0571], ["Si", 0.5012, 0.3335, 0.0573], ["Si", 0.6675, 0.6675, 0.057], ["Si", 0.8335, 0.0007, 0.0556], ["Si", 0.6669, 0.167, 0.0562], ["Si", 0.834, 0.5001, 0.057], ["Si", 0.0002, 0.834, 0.0566], ["Si", 0.9998, 0.3333, 0.0561], ["C", 0.1667, 0.5, 0.0711], ["C", 0.3333, 0.8333, 0.0711], ["C", 0.1667, 1.0, 0.0711], ["C", 0.3333, 0.3333, 0.0711], ["C", 0.5, 0.6667, 0.0711], ["C", 0.5, 0.1667, 0.0711], ["C", 0.6667, 0.5, 0.0711], ["C", 0.8333, 0.8333, 0.0711], ["C", 0.6667, 1.0, 0.0711], ["C", 0.8333, 0.3333, 0.0711], ["C", 0.0, 0.6667, 0.0711], ["C", 0.0, 0.1667, 0.0711], ["Si", 0.1667, 0.5, 0.114], ["Si", 0.3333, 0.8333, 0.114], ["Si", 0.1667, 1.0, 0.114], ["Si", 0.3333, 0.3333, 0.114], ["Si", 0.5, 0.6667, 0.114], ["Si", 0.5, 0.1667, 0.114], ["Si", 0.6667, 0.5, 0.114], ["Si", 0.8333, 0.8333, 0.114], ["Si", 0.6667, 1.0, 0.114], ["Si", 0.8333, 0.3333, 0.114], ["Si", 0.0, 0.6667, 0.114], ["Si", 0.0, 0.1667, 0.114], ["C", 0.1667, 0.6667, 0.1283], ["C", 0.3333, 0.0, 0.1283], ["C", 0.1667, 0.1667, 0.1283], ["C", 0.3333, 0.5, 0.1283], ["C", 0.5, 0.8333, 0.1283], ["C", 0.5, 0.3333, 0.1283], ["C", 0.6667, 0.6667, 0.1283], ["C", 0.8333, 0.0, 0.1283], ["C", 0.6667, 0.1667, 0.1283], ["C", 0.8333, 0.5, 0.1283], ["C", 0.0, 0.8333, 0.1283], ["C", 0.0, 0.3333, 0.1283], ["Si", 0.1667, 0.6667, 0.171], ["Si", 0.3333, 0.0, 0.171], ["Si", 0.1667, 0.1667, 0.171], ["Si", 0.3333, 0.5, 0.171], ["Si", 0.5, 0.8333, 0.171], ["Si", 0.5, 0.3333, 0.171], ["Si", 0.6667, 0.6667, 0.171], ["Si", 0.8333, 0.0, 0.171], ["Si", 0.6667, 0.1667, 0.171], ["Si", 0.8333, 0.5, 0.171], ["Si", 0.0, 0.8333, 0.171], ["Si", 0.0, 0.3333, 0.171], ["C", 1.0, 0.5, 0.1851], ["C", 0.1667, 0.8333, 0.1851], ["C", 0.0, 0.0, 0.1851], ["C", 0.1667, 0.3333, 0.1851], ["C", 0.3333, 0.6667, 0.1851], ["C", 0.3333, 0.1667, 0.1851], ["C", 0.5, 0.5, 0.1851], ["C", 0.6667, 0.8333, 0.1851], ["C", 0.5, 1.0, 0.1851], ["C", 0.6667, 0.3333, 0.1851], ["C", 0.8333, 0.6667, 0.1851], ["C", 0.8333, 0.1667, 0.1851], ["Si", 1.0, 0.5, 0.228], ["Si", 0.1667, 0.8333, 0.228], ["Si", 0.0, 0.0, 0.228], ["Si", 0.1667, 0.3333, 0.228], ["Si", 0.3333, 0.6667, 0.228], ["Si", 0.3333, 0.1667, 0.228], ["Si", 0.5, 0.5, 0.228], ["Si", 0.6667, 0.8333, 0.228], ["Si", 0.5, 1.0, 0.228], ["Si", 0.6667, 0.3333, 0.228], ["Si", 0.8333, 0.6667, 0.228], ["Si", 0.8333, 0.1667, 0.228], ["C", 0.1667, 0.6667, 0.2423], ["C", 0.3333, 0.0, 0.2423], ["C", 0.1667, 0.1667, 0.2423], ["C", 0.3333, 0.5, 0.2423], ["C", 0.5, 0.8333, 0.2423], ["C", 0.5, 0.3333, 0.2423], ["C", 0.6667, 0.6667, 0.2423], ["C", 0.8333, 0.0, 0.2423], ["C", 0.6667, 0.1667, 0.2423], ["C", 0.8333, 0.5, 0.2423], ["C", 0.0, 0.8333, 0.2423], ["C", 0.0, 0.3333, 0.2423], ["H", 0.1667, 0.6667, 0.2665], ["H", 0.3333, 0.0, 0.2665], ["H", 0.1667, 0.1667, 0.2665], ["H", 0.3333, 0.5, 0.2665], ["H", 0.5, 0.8333, 0.2665], ["H", 0.5, 0.3333, 0.2665], ["H", 0.6667, 0.6667, 0.2665], ["H", 0.8333, 0.0, 0.2665], ["H", 0.6667, 0.1667, 0.2665], ["H", 0.8333, 0.5, 0.2665], ["H", 0.0, 0.8333, 0.2665], ["H", 0.0, 0.3333, 0.2665], ["O", 0.2416, 0.4745, 0.8207], ["N", 0.786, 0.503, 0.7079], ["O", 0.0679, 0.0671, 0.9006], ["La", 0.6839, 0.4549, 0.8609], ["Be", 0.4728, 0.0784, 0.8135], ["O", 0.1406, 0.8604, 0.7604], ["Be", 0.0275, 0.3924, 0.6766], ["Be", 0.2706, 0.4385, 0.9334], ["N", 0.5039, 0.6947, 0.9071], ["Be", 0.5161, 0.842, 0.6712], ["Be", 0.3317, 0.6325, 0.8976], ["La", 0.1494, 0.6304, 0.801], ["Be", 0.8605, 0.0346, 0.7414], ["O", 0.8487, 0.0248, 0.705], ["N", 0.9559, 0.5277, 0.761], ["N", 0.1571, 0.366, 0.6607], ["N", 0.351, 0.7764, 0.772], ["N", 0.1868, 0.5003, 0.9127], ["O", 0.643, 0.8145, 0.9614], ["N", 0.3524, 0.6858, 0.6605], ["La", 0.4868, 0.6415, 0.84], ["O", 0.4887, 0.2698, 0.7061], ["N", 0.1709, 0.8197, 0.9617], ["O", 0.1546, 0.4422, 0.7616], ["Be", 0.3008, 0.518, 0.6755], ["O", 0.8239, 0.3808, 0.8304], ["O", 0.5253, 0.9519, 0.8833], ["Be", 0.322, 0.82, 0.9593], ["La", 0.6101, 0.1567, 0.9265], ["Be", 0.2645, 0.0299, 0.7698], ["Be", 0.9134, 0.4856, 0.7248], ["Be", 0.4152, 0.3425, 0.9491], ["O", 0.2648, 0.9384, 0.8693], ["Be", 0.0032, 0.6771, 0.949], ["La", 0.7443, 0.1299, 0.8485], ["O", 0.707, 0.9011, 0.7529], ["O", 0.5288, 0.5376, 0.6574], ["O", 0.8143, 0.1488, 0.6552], ["La", 0.4614, 0.6648, 0.7482], ["N", 0.6894, 0.3569, 0.9595], ["N", 0.8281, 0.1961, 0.9575], ["Be", 0.1478, 0.8447, 0.693], ["Be", 0.5177, 0.5388, 0.9047], ["Be", 0.9488, 0.8641, 0.6746], ["La", 0.8376, 0.8126, 0.7957], ["O", 0.7355, 0.7048, 0.8471], ["Be", 0.5, 0.2651, 0.6722], ["O", 0.8852, 0.7389, 0.7463], ["O", 0.3666, 0.4103, 0.7734], ["O", 0.302, 0.7014, 0.8681], ["O", 0.0329, 0.2124, 0.8552], ["Be", 0.8402, 0.2161, 0.7215], ["Be", 0.8511, 0.3654, 0.9566], ["Be", 0.0201, 0.9046, 0.7384], ["O", 0.551, 0.8659, 0.7059], ["O", 0.3441, 0.0933, 0.8002], ["La", 0.9919, 0.2231, 0.919], ["N", 0.9895, 0.3824, 0.7129], ["Be", 0.4167, 0.1381, 0.7281], ["Be", 0.3986, 0.2258, 0.8257], ["N", 0.0605, 0.9194, 0.7018], ["N", 0.4344, 0.0097, 0.7395], ["O", 0.1759, 0.817, 0.6583], ["O", 0.6661, 0.5418, 0.913], ["Be", 0.7883, 0.6531, 0.7189], ["Be", 0.2866, 0.8409, 0.7425], ["Be", 0.9872, 0.3749, 0.7548], ["Be", 0.971, 0.1342, 0.781], ["Be", 0.495, 0.7225, 0.9445], ["O", 0.5067, 0.1651, 0.8438], ["O", 0.5174, 0.4907, 0.9642], ["O", 0.1817, 0.3481, 0.9615], ["Be", 0.8276, 0.0178, 0.67], ["O", 0.8226, 0.2968, 0.8936], ["N", 0.6583, 0.3077, 0.6578], ["N", 0.0069, 0.9518, 0.8443], ["O", 0.9952, 0.0283, 0.7549], ["O", 0.6888, 0.1568, 0.7064], ["Be", 0.7987, 0.4407, 0.6754], ["O", 0.3532, 0.1902, 0.963], ["O", 0.9596, 0.4759, 0.6581], ["O", 0.4737, 0.4664, 0.8706], ["N", 0.8375, 0.0266, 0.8083], ["O", 0.5867, 0.6423, 0.7918], ["N", 0.8411, 0.6613, 0.9617], ["Be", 0.3628, 0.8674, 0.8727], ["Be", 0.5961, 0.8577, 0.8919], ["Be", 0.6961, 0.5105, 0.9479], ["O", 0.4403, 0.2023, 0.8982], ["O", 0.7544, 0.9245, 0.879], ["O", 0.2865, 0.199, 0.8562], ["Be", 0.4007, 0.3099, 0.7566], ["La", 0.8221, 0.8032, 0.9259], ["O", 0.5274, 0.9991, 0.6571], ["Be", 0.8383, 0.8643, 0.8585], ["O", 0.6923, 0.7166, 0.7062], ["La", 0.0342, 0.5654, 0.8833], ["N", 0.5937, 0.0597, 0.7963], ["O", 0.5315, 0.3858, 0.8155], ["Be", 0.6994, 0.8712, 0.7159], ["O", 0.1094, 0.227, 0.801], ["La", 0.2056, 0.0011, 0.9267], ["La", 0.1612, 0.1743, 0.698], ["O", 0.362, 0.3774, 0.9188], ["La", 0.7217, 0.3274, 0.7841], ["O", 0.3435, 0.1869, 0.6576], ["N", 0.0069, 0.5152, 0.9594], ["Be", 0.4709, 0.9509, 0.7715], ["Be", 0.3766, 0.3068, 0.886], ["Be", 0.1075, 0.102, 0.8661], ["N", 0.8639, 0.1923, 0.7588], ["Be", 0.167, 0.5575, 0.9467], ["O", 0.8316, 0.7126, 0.6573], ["Be", 0.7335, 0.046, 0.7825], ["O", 0.4674, 0.9708, 0.9627], ["O", 0.2984, 0.4919, 0.7101], ["O", 0.2953, 0.1554, 0.745], ["Be", 0.1579, 0.4509, 0.7262], ["Be", 0.6241, 0.3962, 0.7216], ["O", 0.9671, 0.0028, 0.6556], ["N", 0.3349, 0.6722, 0.961], ["Be", 0.103, 0.8687, 0.85], ["O", 0.0041, 0.9996, 0.9599], ["Be", 0.9849, 0.083, 0.8282], ["Be", 0.558, 0.0107, 0.7181], ["Be", 0.254, 0.7408, 0.677], ["Be", 0.6722, 0.1587, 0.6709], ["Be", 0.9982, 0.6947, 0.755], ["Be", 0.3764, 0.1115, 0.8678], ["O", 0.2179, 0.7654, 0.7094], ["O", 0.6702, 0.8448, 0.6561], ["O", 0.051, 0.711, 0.8397], ["O", 0.0074, 0.7235, 0.9119], ["Be", 0.6652, 0.6804, 0.6713], ["Be", 0.1387, 0.3161, 0.8312], ["Be", 0.5246, 0.4741, 0.7881], ["Be", 0.2209, 0.3833, 0.7867], ["O", 0.5739, 0.4016, 0.7552]]}, "structure_after_r2scan": {"lattice_angstrom": [[9.228, 5.328, 0.0], [-9.228, 5.328, 0.0], [0.0, 0.0, 44.178]], "sites_fractional": [["Si", 0.9904, 0.4946, 0.6209], ["Si", 0.1681, 0.8298, 0.6209], ["Si", 0.9955, 0.0022, 0.6185], ["Si", 0.1627, 0.3386, 0.6223], ["Si", 0.334, 0.6657, 0.6216], ["Si", 0.3316, 0.1688, 0.6205], ["Si", 0.5028, 0.504, 0.621], ["Si", 0.6648, 0.834, 0.618], ["Si", 0.502, 0.9986, 0.6201], ["Si", 0.6618, 0.327, 0.62], ["Si", 0.8319, 0.673, 0.6201], ["Si", 0.8291, 0.1647, 0.6182], ["C", 0.1629, 0.6616, 0.6072], ["C", 0.3331, 0.9998, 0.6075], ["C", 0.1642, 0.1691, 0.6073], ["C", 0.3335, 0.4999, 0.6068], ["C", 0.4975, 0.832, 0.6054], ["C", 0.4983, 0.3344, 0.6063], ["C", 0.6667, 0.669, 0.6051], ["C", 0.8306, 0.9996, 0.6043], ["C", 0.6643, 0.1643, 0.6045], ["C", 0.8287, 0.5021, 0.6071], ["C", 0.0029, 0.836, 0.607], ["C", 0.9956, 0.3325, 0.6058], ["Si", 0.1659, 0.665, 0.5639], ["Si", 0.3335, 0.9999, 0.5638], ["Si", 0.1665, 0.1677, 0.5638], ["Si", 0.3333, 0.4998, 0.5639], ["Si", 0.4993, 0.8327, 0.563], ["Si", 0.4996, 0.3338, 0.5636], ["Si", 0.6663, 0.6666, 0.5628], ["Si", 0.8326, 0.9999, 0.5623], ["Si", 0.666, 0.166, 0.5626], ["Si", 0.8324, 0.5005, 0.5637], ["Si", 0.0009, 0.8336, 0.5634], ["Si", 0.9995, 0.3335, 0.5633], ["C", 0.1667, 0.5, 0.5492], ["C", 0.3333, 0.8333, 0.5492], ["C", 0.1667, 1.0, 0.5492], ["C", 0.3333, 0.3333, 0.5492], ["C", 0.5, 0.6667, 0.5492], ["C", 0.5, 0.1667, 0.5492], ["C", 0.6667, 0.5, 0.5492], ["C", 0.8333, 0.8333, 0.5492], ["C", 0.6667, 1.0, 0.5492], ["C", 0.8333, 0.3333, 0.5492], ["C", 0.0, 0.6667, 0.5492], ["C", 0.0, 0.1667, 0.5492], ["Si", 0.1667, 0.5, 0.5063], ["Si", 0.3333, 0.8333, 0.5063], ["Si", 0.1667, 1.0, 0.5063], ["Si", 0.3333, 0.3333, 0.5063], ["Si", 0.5, 0.6667, 0.5063], ["Si", 0.5, 0.1667, 0.5063], ["Si", 0.6667, 0.5, 0.5063], ["Si", 0.8333, 0.8333, 0.5063], ["Si", 0.6667, 1.0, 0.5063], ["Si", 0.8333, 0.3333, 0.5063], ["Si", 0.0, 0.6667, 0.5063], ["Si", 0.0, 0.1667, 0.5063], ["C", 0.1667, 0.6667, 0.4921], ["C", 0.3333, 0.0, 0.4921], ["C", 0.1667, 0.1667, 0.4921], ["C", 0.3333, 0.5, 0.4921], ["C", 0.5, 0.8333, 0.4921], ["C", 0.5, 0.3333, 0.4921], ["C", 0.6667, 0.6667, 0.4921], ["C", 0.8333, 0.0, 0.4921], ["C", 0.6667, 0.1667, 0.4921], ["C", 0.8333, 0.5, 0.4921], ["C", 0.0, 0.8333, 0.4921], ["C", 0.0, 0.3333, 0.4921], ["Si", 0.1667, 0.6667, 0.4493], ["Si", 0.3333, 0.0, 0.4493], ["Si", 0.1667, 0.1667, 0.4493], ["Si", 0.3333, 0.5, 0.4493], ["Si", 0.5, 0.8333, 0.4493], ["Si", 0.5, 0.3333, 0.4493], ["Si", 0.6667, 0.6667, 0.4493], ["Si", 0.8333, 0.0, 0.4493], ["Si", 0.6667, 0.1667, 0.4493], ["Si", 0.8333, 0.5, 0.4493], ["Si", 0.0, 0.8333, 0.4493], ["Si", 0.0, 0.3333, 0.4493], ["C", 1.0, 0.5, 0.4352], ["C", 0.1667, 0.8333, 0.4352], ["C", 0.0, 0.0, 0.4352], ["C", 0.1667, 0.3333, 0.4352], ["C", 0.3333, 0.6667, 0.4352], ["C", 0.3333, 0.1667, 0.4352], ["C", 0.5, 0.5, 0.4352], ["C", 0.6667, 0.8333, 0.4352], ["C", 0.5, 1.0, 0.4352], ["C", 0.6667, 0.3333, 0.4352], ["C", 0.8333, 0.6667, 0.4352], ["C", 0.8333, 0.1667, 0.4352], ["Si", 1.0, 0.5, 0.3923], ["Si", 0.1667, 0.8333, 0.3923], ["Si", 0.0, 0.0, 0.3923], ["Si", 0.1667, 0.3333, 0.3923], ["Si", 0.3333, 0.6667, 0.3923], ["Si", 0.3333, 0.1667, 0.3923], ["Si", 0.5, 0.5, 0.3923], ["Si", 0.6667, 0.8333, 0.3923], ["Si", 0.5, 1.0, 0.3923], ["Si", 0.6667, 0.3333, 0.3923], ["Si", 0.8333, 0.6667, 0.3923], ["Si", 0.8333, 0.1667, 0.3923], ["C", 0.1667, 0.6667, 0.3781], ["C", 0.3333, 0.0, 0.3781], ["C", 0.1667, 0.1667, 0.3781], ["C", 0.3333, 0.5, 0.3781], ["C", 0.5, 0.8333, 0.3781], ["C", 0.5, 0.3333, 0.3781], ["C", 0.6667, 0.6667, 0.3781], ["C", 0.8333, 0.0, 0.3781], ["C", 0.6667, 0.1667, 0.3781], ["C", 0.8333, 0.5, 0.3781], ["C", 0.0, 0.8333, 0.3781], ["C", 0.0, 0.3333, 0.3781], ["H", 0.1667, 0.6667, 0.3538], ["H", 0.3333, 0.0, 0.3538], ["H", 0.1667, 0.1667, 0.3538], ["H", 0.3333, 0.5, 0.3538], ["H", 0.5, 0.8333, 0.3538], ["H", 0.5, 0.3333, 0.3538], ["H", 0.6667, 0.6667, 0.3538], ["H", 0.8333, 0.0, 0.3538], ["H", 0.6667, 0.1667, 0.3538], ["H", 0.8333, 0.5, 0.3538], ["H", 0.0, 0.8333, 0.3538], ["H", 0.0, 0.3333, 0.3538], ["Si", 0.0059, 0.5052, 0.0001], ["Si", 0.1665, 0.832, 0.0009], ["Si", 0.0018, 0.9992, 0.998], ["Si", 0.1679, 0.3352, 0.0003], ["Si", 0.3357, 0.6653, 0.0012], ["Si", 0.3384, 0.1674, 0.0018], ["Si", 0.4995, 0.4967, 0.0006], ["Si", 0.6649, 0.8297, 0.9994], ["Si", 0.4976, 0.9968, 0.0012], ["Si", 0.6719, 0.3372, 0.999], ["Si", 0.8366, 0.665, 0.0001], ["Si", 0.8339, 0.168, 0.9971], ["C", 0.1703, 0.6675, 0.0155], ["C", 0.3337, 0.9997, 0.0151], ["C", 0.168, 0.1669, 0.0132], ["C", 0.3348, 0.499, 0.0147], ["C", 0.5022, 0.833, 0.0148], ["C", 0.5041, 0.3341, 0.0147], ["C", 0.6668, 0.6647, 0.0137], ["C", 0.8337, 0.9996, 0.0118], ["C", 0.6662, 0.1656, 0.0129], ["C", 0.8369, 0.4999, 0.0152], ["C", 0.001, 0.8348, 0.0142], ["C", 0.0007, 0.3333, 0.0137], ["Si", 0.1667, 0.6662, 0.0574], ["Si", 0.3332, 0.9998, 0.0574], ["Si", 0.1662, 0.1664, 0.0566], ["Si", 0.3334, 0.4999, 0.0572], ["Si", 0.5005, 0.8333, 0.0572], ["Si", 0.5015, 0.3338, 0.0571], ["Si", 0.6667, 0.6661, 0.0566], ["Si", 0.8333, 0.0001, 0.0558], ["Si", 0.6666, 0.1666, 0.0563], ["Si", 0.834, 0.4997, 0.0571], ["Si", 0.0001, 0.8336, 0.0568], ["Si", 0.9996, 0.3331, 0.0565], ["C", 0.1667, 0.5, 0.0711], ["C", 0.3333, 0.8333, 0.0711], ["C", 0.1667, 1.0, 0.0711], ["C", 0.3333, 0.3333, 0.0711], ["C", 0.5, 0.6667, 0.0711], ["C", 0.5, 0.1667, 0.0711], ["C", 0.6667, 0.5, 0.0711], ["C", 0.8333, 0.8333, 0.0711], ["C", 0.6667, 1.0, 0.0711], ["C", 0.8333, 0.3333, 0.0711], ["C", 0.0, 0.6667, 0.0711], ["C", 0.0, 0.1667, 0.0711], ["Si", 0.1667, 0.5, 0.114], ["Si", 0.3333, 0.8333, 0.114], ["Si", 0.1667, 1.0, 0.114], ["Si", 0.3333, 0.3333, 0.114], ["Si", 0.5, 0.6667, 0.114], ["Si", 0.5, 0.1667, 0.114], ["Si", 0.6667, 0.5, 0.114], ["Si", 0.8333, 0.8333, 0.114], ["Si", 0.6667, 1.0, 0.114], ["Si", 0.8333, 0.3333, 0.114], ["Si", 0.0, 0.6667, 0.114], ["Si", 0.0, 0.1667, 0.114], ["C", 0.1667, 0.6667, 0.1283], ["C", 0.3333, 0.0, 0.1283], ["C", 0.1667, 0.1667, 0.1283], ["C", 0.3333, 0.5, 0.1283], ["C", 0.5, 0.8333, 0.1283], ["C", 0.5, 0.3333, 0.1283], ["C", 0.6667, 0.6667, 0.1283], ["C", 0.8333, 0.0, 0.1283], ["C", 0.6667, 0.1667, 0.1283], ["C", 0.8333, 0.5, 0.1283], ["C", 0.0, 0.8333, 0.1283], ["C", 0.0, 0.3333, 0.1283], ["Si", 0.1667, 0.6667, 0.171], ["Si", 0.3333, 0.0, 0.171], ["Si", 0.1667, 0.1667, 0.171], ["Si", 0.3333, 0.5, 0.171], ["Si", 0.5, 0.8333, 0.171], ["Si", 0.5, 0.3333, 0.171], ["Si", 0.6667, 0.6667, 0.171], ["Si", 0.8333, 0.0, 0.171], ["Si", 0.6667, 0.1667, 0.171], ["Si", 0.8333, 0.5, 0.171], ["Si", 0.0, 0.8333, 0.171], ["Si", 0.0, 0.3333, 0.171], ["C", 1.0, 0.5, 0.1851], ["C", 0.1667, 0.8333, 0.1851], ["C", 0.0, 0.0, 0.1851], ["C", 0.1667, 0.3333, 0.1851], ["C", 0.3333, 0.6667, 0.1851], ["C", 0.3333, 0.1667, 0.1851], ["C", 0.5, 0.5, 0.1851], ["C", 0.6667, 0.8333, 0.1851], ["C", 0.5, 1.0, 0.1851], ["C", 0.6667, 0.3333, 0.1851], ["C", 0.8333, 0.6667, 0.1851], ["C", 0.8333, 0.1667, 0.1851], ["Si", 1.0, 0.5, 0.228], ["Si", 0.1667, 0.8333, 0.228], ["Si", 0.0, 0.0, 0.228], ["Si", 0.1667, 0.3333, 0.228], ["Si", 0.3333, 0.6667, 0.228], ["Si", 0.3333, 0.1667, 0.228], ["Si", 0.5, 0.5, 0.228], ["Si", 0.6667, 0.8333, 0.228], ["Si", 0.5, 1.0, 0.228], ["Si", 0.6667, 0.3333, 0.228], ["Si", 0.8333, 0.6667, 0.228], ["Si", 0.8333, 0.1667, 0.228], ["C", 0.1667, 0.6667, 0.2423], ["C", 0.3333, 0.0, 0.2423], ["C", 0.1667, 0.1667, 0.2423], ["C", 0.3333, 0.5, 0.2423], ["C", 0.5, 0.8333, 0.2423], ["C", 0.5, 0.3333, 0.2423], ["C", 0.6667, 0.6667, 0.2423], ["C", 0.8333, 0.0, 0.2423], ["C", 0.6667, 0.1667, 0.2423], ["C", 0.8333, 0.5, 0.2423], ["C", 0.0, 0.8333, 0.2423], ["C", 0.0, 0.3333, 0.2423], ["H", 0.1667, 0.6667, 0.2665], ["H", 0.3333, 0.0, 0.2665], ["H", 0.1667, 0.1667, 0.2665], ["H", 0.3333, 0.5, 0.2665], ["H", 0.5, 0.8333, 0.2665], ["H", 0.5, 0.3333, 0.2665], ["H", 0.6667, 0.6667, 0.2665], ["H", 0.8333, 0.0, 0.2665], ["H", 0.6667, 0.1667, 0.2665], ["H", 0.8333, 0.5, 0.2665], ["H", 0.0, 0.8333, 0.2665], ["H", 0.0, 0.3333, 0.2665], ["O", 0.2317, 0.4507, 0.8208], ["N", 0.782, 0.4884, 0.7082], ["O", 0.0493, 0.0355, 0.901], ["La", 0.6795, 0.4224, 0.8608], ["Be", 0.4686, 0.0559, 0.814], ["O", 0.1372, 0.8405, 0.7606], ["Be", 0.0217, 0.3782, 0.676], ["Be", 0.2721, 0.4188, 0.9334], ["N", 0.5099, 0.6798, 0.9084], ["Be", 0.5132, 0.8339, 0.6712], ["Be", 0.3381, 0.6172, 0.8979], ["La", 0.142, 0.6073, 0.8003], ["Be", 0.8572, 0.0192, 0.742], ["O", 0.8428, 0.02, 0.7054], ["N", 0.9521, 0.5075, 0.7604], ["N", 0.1544, 0.3571, 0.6606], ["N", 0.3452, 0.753, 0.7704], ["N", 0.1928, 0.488, 0.9134], ["O", 0.6462, 0.8097, 0.9618], ["N", 0.3502, 0.6778, 0.6608], ["La", 0.4804, 0.6053, 0.8389], ["O", 0.4848, 0.256, 0.7063], ["N", 0.173, 0.8193, 0.9624], ["O", 0.1474, 0.4176, 0.7612], ["Be", 0.2971, 0.5082, 0.6753], ["O", 0.8136, 0.3509, 0.8277], ["O", 0.5293, 0.9385, 0.8851], ["Be", 0.323, 0.8163, 0.9593], ["La", 0.6151, 0.1451, 0.9272], ["Be", 0.2699, 0.0107, 0.7686], ["Be", 0.9085, 0.4667, 0.7244], ["Be", 0.4043, 0.3231, 0.9491], ["O", 0.2679, 0.9214, 0.87], ["Be", 0.0106, 0.6736, 0.9494], ["La", 0.7434, 0.1077, 0.8483], ["O", 0.7018, 0.8861, 0.753], ["O", 0.5264, 0.5305, 0.6577], ["O", 0.8139, 0.1448, 0.6558], ["La", 0.461, 0.6448, 0.7475], ["N", 0.6939, 0.3525, 0.9597], ["N", 0.8345, 0.1923, 0.9582], ["Be", 0.1437, 0.834, 0.6928], ["Be", 0.5464, 0.5472, 0.9032], ["Be", 0.9474, 0.8562, 0.6739], ["La", 0.8403, 0.7911, 0.796], ["O", 0.7353, 0.6783, 0.8468], ["Be", 0.4961, 0.2566, 0.6722], ["O", 0.8834, 0.7224, 0.7458], ["O", 0.3625, 0.3924, 0.7734], ["O", 0.3103, 0.6874, 0.8687], ["O", 0.0295, 0.1879, 0.8551], ["Be", 0.8352, 0.1892, 0.7199], ["Be", 0.8559, 0.3603, 0.9567], ["Be", 0.0164, 0.889, 0.7384], ["O", 0.5452, 0.8543, 0.7062], ["O", 0.344, 0.0751, 0.7999], ["La", 0.9977, 0.2107, 0.9206], ["N", 0.9848, 0.3619, 0.7126], ["Be", 0.4111, 0.123, 0.7279], ["Be", 0.3933, 0.2054, 0.8258], ["N", 0.0554, 0.9076, 0.7018], ["N", 0.4284, 0.9955, 0.741], ["O", 0.1745, 0.8115, 0.6582], ["O", 0.6788, 0.5333, 0.9128], ["Be", 0.7865, 0.6405, 0.7184], ["Be", 0.2802, 0.8213, 0.7422], ["Be", 0.9815, 0.3518, 0.7536], ["Be", 0.9664, 0.1133, 0.7812], ["Be", 0.496, 0.7091, 0.9458], ["O", 0.5053, 0.1469, 0.8436], ["O", 0.4845, 0.4771, 0.963], ["O", 0.1755, 0.3528, 0.9628], ["Be", 0.8238, 0.0105, 0.6698], ["O", 0.8224, 0.2843, 0.8929], ["N", 0.6546, 0.2998, 0.6582], ["N", 0.0059, 0.9292, 0.8442], ["O", 0.9895, 0.0093, 0.7549], ["O", 0.6806, 0.1439, 0.7069], ["Be", 0.7956, 0.4318, 0.6752], ["O", 0.355, 0.1774, 0.9644], ["O", 0.9583, 0.4688, 0.6584], ["O", 0.4729, 0.4472, 0.8746], ["N", 0.836, 0.0041, 0.8083], ["O", 0.589, 0.6221, 0.7908], ["N", 0.8463, 0.6579, 0.962], ["Be", 0.3677, 0.8517, 0.8735], ["Be", 0.5957, 0.8387, 0.8915], ["Be", 0.7229, 0.5071, 0.9457], ["O", 0.4506, 0.1911, 0.898], ["O", 0.7503, 0.899, 0.8778], ["O", 0.283, 0.1771, 0.8578], ["Be", 0.3939, 0.2905, 0.7564], ["La", 0.8302, 0.8042, 0.9265], ["O", 0.5246, 0.9923, 0.6574], ["Be", 0.8349, 0.8385, 0.8579], ["O", 0.69, 0.7067, 0.7064], ["La", 0.0404, 0.5547, 0.885], ["N", 0.586, 0.0265, 0.7977], ["O", 0.5173, 0.37, 0.8173], ["Be", 0.6934, 0.8601, 0.7159], ["O", 0.106, 0.2042, 0.8009], ["La", 0.2095, 0.9975, 0.9269], ["La", 0.1572, 0.1644, 0.6976], ["O", 0.3172, 0.3139, 0.9198], ["La", 0.714, 0.2919, 0.7816], ["O", 0.3397, 0.1804, 0.6577], ["N", 0.0109, 0.5114, 0.96], ["Be", 0.4652, 0.9257, 0.7718], ["Be", 0.3727, 0.2866, 0.8876], ["Be", 0.1001, 0.0782, 0.8667], ["N", 0.8605, 0.1717, 0.7587], ["Be", 0.1714, 0.5382, 0.9486], ["O", 0.8292, 0.7052, 0.6575], ["Be", 0.7241, 0.0106, 0.7825], ["O", 0.4671, 0.968, 0.9635], ["O", 0.2955, 0.4778, 0.7099], ["O", 0.2893, 0.1376, 0.7448], ["Be", 0.1546, 0.4358, 0.726], ["Be", 0.6207, 0.3813, 0.7219], ["O", 0.9653, 0.9966, 0.656], ["N", 0.3366, 0.6709, 0.9615], ["Be", 0.1048, 0.8492, 0.8503], ["O", 0.0055, 0.9999, 0.9605], ["Be", 0.9835, 0.0596, 0.8281], ["Be", 0.5503, 0.9973, 0.7184], ["Be", 0.2493, 0.7314, 0.6764], ["Be", 0.667, 0.1504, 0.6712], ["Be", 0.9954, 0.6761, 0.754], ["Be", 0.378, 0.0943, 0.8683], ["O", 0.2118, 0.7529, 0.709], ["O", 0.6696, 0.8408, 0.6565], ["O", 0.0542, 0.6919, 0.8399], ["O", 0.0141, 0.7153, 0.9126], ["Be", 0.6634, 0.6714, 0.6713], ["Be", 0.1322, 0.2922, 0.8309], ["Be", 0.5228, 0.4526, 0.7875], ["Be", 0.2145, 0.3611, 0.7863], ["O", 0.5684, 0.3802, 0.7559]]}, "definitions": "The barrier for holes is the channel's valence edge less the insulator's, and that for electrons is the insulator's conduction edge less the channel's. By our own rule, the glass's valence edge passes over one filled level for every 20 anions, which in oxides usually puts it 0.2 to 0.7 eV under the highest, and with nitrogen can put it further. Its conduction edge passes over up to as many empty levels that are spread over fewer than ten atoms.", "run_times": ["r²SCAN and HSE06 on the channel's crystal (8 atoms): 8 s on 16 vCPUs (Intel Xeon).", "melt, quench and vibrations of the glass with PET-MAD, 6 runs (137 atoms): 2,754 to 4,425 s each on 4 vCPUs (AMD EPYC).", "r²SCAN relaxation of the glass in the DFT code, 6 runs (137 atoms): 261 to 776 s each on 16 vCPUs (Intel Xeon).", "levels of the glass in the DFT code, once with HSE06 and twice with dielectric-dependent PBE0, 6 runs (137 atoms): 295 to 473 s each on 16 vCPUs (Intel Xeon).", "melt and quench of the insulator on the channel with PET-MAD, 10 runs (306 atoms): 993 to 2,965 s each on 16 vCPUs (AMD EPYC, Intel Xeon).", "r²SCAN relaxation of the stack in the DFT code, 10 runs (402 atoms): 225 to 844 s each on 16 vCPUs (Intel Xeon)."]}